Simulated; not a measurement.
{"formula": "ScCr4Al8", "space_group": "I4/mmm", "property": "electric field gradients and quadrupole couplings", "method": {"name": "r²SCAN", "program": "dft", "known_error": "In our tests on 74 crystals, none a known magnet or with a U, 83 quadrupole couplings lay typically 10% from the measured ones, but small ones can be far off, and in four salts with nearly degenerate d orbitals Fe's Mössbauer splittings were mostly 1.6 to 3 times too large."}, "notes": ["The gradients are for atoms at rest. Vzz is the tensor's principal value of largest size. A coupling is the size of eQVzz/h, for the isotope's tabulated quadrupole moment Q (Stone, IAEA, INDC(NDS)-0833, 2021). A site's number counts its element's sites in the structure's order.", "The gradients are those of the magnetic state, whose order, uneven filling of the orbitals or slight distortion can give a site a gradient or an asymmetry that the structure's symmetry forbids. Where it makes a site's atoms differ, the largest is given. An NQR line leaves out the hyperfine field of that order, which would split it.", "The remaining notes are on the crystal's structure and ground state.", "r²SCAN puts the magnetic metals Cr, Fe and Co too low in energy beside many of their compounds, so one that has been made can seem unstable, most of all where that element is among its competing phases.", "r²SCAN can give a metal moments that are too large, or that the real one lacks, and can choose the wrong order."], "caution": "Some of these results are doubtful; see the notes after them.", "structure": {"cell": {"a": 8.918, "c": 5.155}, "sites": [["Sc", "2a", 0, 0, 0], ["Cr", "8f", 0.25, 0.25, 0.25], ["Al", "8i", 0.3458, 0, 0], ["Al", "8j", 0.2773, 0.5, 0]], "relaxed_in": "r²SCAN", "starting_structure": "a guess, made by putting other elements into another crystal's structure, and relaxing or resizing it with learned potentials"}, "values": {"sites": {"Sc": {"Vzz_1e21_V_per_m2": 1.89, "asymmetry": 0.0, "isotope": "45Sc", "quadrupole_coupling_size_MHz": 10.0, "highest_NQR_line_MHz": 2.15}, "Cr": {"Vzz_1e21_V_per_m2": -3.37, "asymmetry": 0.11, "isotope": "53Cr", "quadrupole_coupling_size_MHz": 12.2, "highest_NQR_line_MHz": 6.12}, "Al1": {"Vzz_1e21_V_per_m2": 1.71, "asymmetry": 0.99, "isotope": "27Al", "quadrupole_coupling_size_MHz": 6.05, "highest_NQR_line_MHz": 1.6}, "Al2": {"Vzz_1e21_V_per_m2": 2.94, "asymmetry": 0.88, "Vzz_axis": "at right angles to c", "isotope": "27Al", "quadrupole_coupling_size_MHz": 10.4, "highest_NQR_line_MHz": 2.81}}}, "ground_state": {"method": "r²SCAN", "program": "dft", "energy_above_hull_meV_per_atom": 39, "magnetic_order": "antiferromagnetic"}, "notes_on_the_results": {"notes": ["By Löwdin's projections, Al1's p orbital along the axis of Vzz holds 0.67 electrons, and the two across it 0.81 each on average; Al2's p orbital along the axis of Vzz holds 0.68 electrons, and the two across it 0.84 each on average. These counts move charge from anions to cations, so they compare only between sites with like neighbours, and to about 0.03 electron. In our tests an imbalance of under 0.2 electron followed the gradient poorly.", "At Sc and Cr, a coarser mesh of k-points may change the gradient by up to a quarter, or by 0.04 × 10²¹ V/m² where it is small.", "Where the asymmetry is near 1, Vzz's sign and axis say little."]}, "run_times": {"this_property": ["r²SCAN single point with electric field gradients, 2 runs (26 atoms, spin-polarised): 18 s (128 k-points) and 24 s (250 k-points) on 16 vCPUs (AMD EPYC).", "r²SCAN single point (26 atoms, 250 k-points, spin-polarised): 31 s on 16 vCPUs (AMD EPYC).", "Together these used 19 vCPU-minutes."]}}